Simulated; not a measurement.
{"formula": "LaPd2SnSb", "space_group": "P4/nmm", "property": "plasma frequency and Fermi velocity", "method": {"name": "r²SCAN", "program": "The DFT code and BoltzTraP2 26.3.1", "known_error": "In our tests on 28 metals, its plasma frequencies missed the measured ones by 13% in the median and were mostly too high, most of all in the magnets Fe and FeSn, at 1.7 and 2.6 times the measured."}, "notes": ["BoltzTraP2 interpolated the bands from 228 irreducible k-points. The sums over the Fermi surface are at 300 K, without spin–orbit coupling. The plasma frequency is Drude's, unscreened. All electrons are taken to have one mean free path λ, which isn't calculated. Correlations that make electrons heavier are left out."], "values": {"plasma_frequency_eV": 4.4, "rms_fermi_velocity_1e5_m_per_s": 6.46, "resistivity_times_mean_free_path_1e-16_ohm_m2": 17.5, "lowest_plasma_frequency_eV": 3.66, "highest_plasma_frequency_eV": 4.73, "resistivity_times_mean_free_path_along_best_axis_1e-16_ohm_m2": 15.1, "resistivity_times_mean_free_path_along_worst_axis_1e-16_ohm_m2": 25.6}, "structure": {"origin_choice": 2, "cell": {"a": 4.555, "c": 10.927}, "sites": [["La", "2c", 0.25, 0.25, 0.2386], ["Pd", "2a", 0.75, 0.25, 0], ["Pd", "2c", 0.25, 0.25, 0.6311], ["Sn", "2b", 0.75, 0.25, 0.5], ["Sb", "2c", 0.25, 0.25, 0.8695]], "relaxed_in": "r²SCAN", "starting_structure": "a calculated one from the Open Quantum Materials Database"}, "ground_state": {"method": "r²SCAN", "program": "dft", "energy_above_hull_meV_per_atom": 5, "magnetic_order": "none"}, "notes_on_the_results": {"notes": ["The plasma frequency is 4.73 eV in the ab plane and 3.66 along c, with a root mean square of 4.40. On their own k-mesh, these sums have 0.40 states per eV and atom at the Fermi level.", "The resistivity times λ is 15.1 × 10⁻¹⁶ Ω m² in the ab plane and 25.6 along c, with a harmonic mean of 17.5."]}, "run_times": {"this_property": ["r²SCAN single point with band energies (10 atoms, 196 k-points, bands at 40 k-points): 13 s on 4 vCPUs (AMD EPYC).", "r²SCAN single point with band energies, 4 runs (10 atoms, 196 k-points): from 9 s (bands at 105 k-points) to 28 s (bands at 320 k-points) on 16 vCPUs (AMD EPYC), summing to 69 s.", "BoltzTraP2, band interpolation and Boltzmann transport, 3 runs (10 atoms, 5 bands): from 6 s (40 irreducible k-points) to 8 s (228 irreducible k-points) on 4 vCPUs (AMD EPYC), summing to 21 s.", "Together these used 21 vCPU-minutes."]}}